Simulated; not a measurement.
{"formula": "Ba4ONF2", "space_group": "P2/m", "property": "plasma frequency and Fermi velocity", "method": {"name": "r²SCAN", "program": "The DFT code and BoltzTraP2 26.3.1", "known_error": "In our tests on 28 metals, its plasma frequencies missed the measured ones by 13% in the median and were mostly too high, most of all in the magnets Fe and FeSn, at 1.7 and 2.6 times the measured."}, "notes": ["BoltzTraP2 interpolated the bands from 871 irreducible k-points. The sums over the Fermi surface are at 300 K, without spin–orbit coupling. The plasma frequency is Drude's, unscreened. All electrons are taken to have one mean free path λ, which isn't calculated. Correlations that make electrons heavier are left out."], "structure": {"cell": {"a": 6.81, "b": 3.952, "c": 6.898, "beta": 109.14}, "sites": [["Ba", "2m", 0.2566, 0, 0.7667], ["Ba", "2n", 0.2462, 0.5, 0.2294], ["O", "1a", 0, 0, 0], ["N", "1e", 0.5, 0.5, 0], ["F", "1f", 0, 0.5, 0.5], ["F", "1g", 0.5, 0, 0.5]], "relaxed_in": "r²SCAN", "starting_structure": "a calculated one from the Alexandria database"}, "values": {"plasma_frequency_eV": 3.37, "rms_fermi_velocity_1e5_m_per_s": 6.14, "resistivity_times_mean_free_path_1e-16_ohm_m2": 26.8, "lowest_plasma_frequency_eV": 3.33, "highest_plasma_frequency_eV": 3.41, "resistivity_times_mean_free_path_along_best_axis_1e-16_ohm_m2": 26.4, "resistivity_times_mean_free_path_along_worst_axis_1e-16_ohm_m2": 27.5}, "ground_state": {"method": "r²SCAN", "program": "dft", "energy_above_hull_meV_per_atom": 69, "magnetic_order": "none"}, "notes_on_the_results": {"notes": ["The plasma frequency is 3.41 eV along b, 3.38 at 16° from the normal to the bc plane and 3.33 at 16° from c, with a root mean square of 3.37. On their own k-mesh, these sums have 0.25 states per eV and atom at the Fermi level.", "The resistivity times λ is 27.5 × 10⁻¹⁶ Ω m² at 2° from [10−1] and 26.4 across that direction, with a harmonic mean of 26.8."]}, "run_times": {"this_property": ["r²SCAN single point with band energies, 5 runs (8 atoms, 250 k-points): from 8 s (bands at 330 k-points) to 15 s (bands at 871 k-points) on 16 vCPUs (AMD EPYC), summing to 53 s.", "BoltzTraP2, band interpolation and Boltzmann transport, 3 runs (8 atoms, 2 bands): from 5 s (126 irreducible k-points) to 7 s (871 irreducible k-points) on 4 vCPUs (AMD EPYC), summing to 17 s.", "Together these used 15 vCPU-minutes."]}}